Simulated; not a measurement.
{"formula": "Zr2CuGa3", "space_group": "P6_3/mmc", "property": "plasma frequency and Fermi velocity", "method": {"name": "r²SCAN", "program": "The DFT code and BoltzTraP2 26.3.1", "known_error": "In our tests on 28 metals, its plasma frequencies missed the measured ones by 13% in the median and were mostly too high, most of all in the magnets Fe and FeSn, at 1.7 and 2.6 times the measured."}, "notes": ["BoltzTraP2 interpolated the bands from 1440 irreducible k-points. The sums over the Fermi surface are at 300 K, without spin–orbit coupling. The plasma frequency is Drude's, unscreened. All electrons are taken to have one mean free path λ, which isn't calculated. Correlations that make electrons heavier are left out.", "These are the figures of the magnetic order that is given, and can change much with that order."], "caution": "The crystal's structure or ground state is in some doubt; see the notes after the results.", "structure": {"cell": {"a": 5.272, "c": 8.198}, "sites": [["Zr", "4f", "1/3", "2/3", 0.0684], ["Cu", "2a", 0, 0, 0], ["Ga", "6h", 0.8303, 0.6606, 0.25]], "relaxed_in": "r²SCAN", "starting_structure": "a calculated one from the Alexandria database"}, "values": {"plasma_frequency_eV": 3.18, "rms_fermi_velocity_1e5_m_per_s": 3.65, "resistivity_times_mean_free_path_1e-16_ohm_m2": 18.7, "lowest_plasma_frequency_eV": 2.87, "highest_plasma_frequency_eV": 3.73, "resistivity_times_mean_free_path_along_best_axis_1e-16_ohm_m2": 13.5, "resistivity_times_mean_free_path_along_worst_axis_1e-16_ohm_m2": 23.0, "spin_polarisation_of_current_percent": -11}, "ground_state": {"method": "r²SCAN", "program": "dft", "energy_above_hull_meV_per_atom": 52, "magnetic_order": "ferromagnetic", "kind_of_order_is_decided_in_this_method": false}, "notes_on_the_results": {"notes": ["The plasma frequency is 2.87 eV in the ab plane and 3.73 along c, with a root mean square of 3.18.", "The resistivity times λ is 23.0 × 10⁻¹⁶ Ω m² in the ab plane and 13.5 along c, with a harmonic mean of 18.7.", "The mean plasma frequency is 2.13 eV for the majority spin and 2.37 eV for the minority spin, which add in squares. In these sums the two spins have 0.19 and 0.28 states per eV and atom, with root-mean-square velocities of 3.83 and 3.53 × 10⁵ m/s. With one relaxation time, the current's spin polarisation is 11%, in favour of the minority spin.", "The remaining notes are on the crystal's structure and ground state.", "The crystal lies 52 meV per atom above another structure of this formula, one from the Materials Project in space group Cm.", "The magnetic order is undecided, since the lowest states are too close to rank with confidence. DFT often gives a metal weak moments that the real one lacks, so this one's may not be real."]}, "run_times": {"this_property": ["r²SCAN single point with band energies, 10 runs (12 atoms, 600 k-points, spin-polarised): from 13 s (bands at 105 k-points) to 2.2 min (bands at 320 k-points) on 16 vCPUs, summing to 8.5 min.", "BoltzTraP2, band interpolation and Boltzmann transport, 5 runs (12 atoms, 11 bands): from 3 s (48 irreducible k-points) to 23 s (1,440 irreducible k-points) on 4 vCPUs (AMD EPYC), summing to 42 s.", "Together these used 2.3 vCPU-hours."]}}